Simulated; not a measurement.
{"formula": "NaCaB5O6(OH)6·5H2O", "space_group": "P-1", "property": "the elastic constants, and the bulk, shear and Young's moduli", "method": {"name": "small strains, starting from the crystal as relaxed in vdW-DF3-opt2", "program": "VASP 6.6.1", "run_in": "vdW-DF3-opt2", "as_run": ["VASP strained the relaxed crystal, in vdW-DF3-opt2."], "in_general": "The cell is strained slightly along each independent direction, its atoms are relaxed, and the elastic constants are read from the stresses, in the ground state's own method and magnetic order. The moduli are Hill's means for a dense polycrystal at 0 K. They say how a perfect crystal gives at first, and nothing of when it yields or breaks. Our DFT code, VASP or ABINIT gives the forces and stresses, and our own scripts fit the constants to them. Outside our DFT code they also relax the atoms, and they correct VASP's stress for its cutoff."}, "notes": ["VASP strained the relaxed crystal, in vdW-DF3-opt2."], "values": {"bulk_modulus_in_GPa": 43, "shear_modulus_in_GPa": 21, "Young's_modulus_in_GPa": 53}, "structure": {"cell": {"a": 6.577, "b": 8.674, "c": 12.732, "alpha": 105.22, "beta": 90.57, "gamma": 108.17}, "sites": [["Na", "2i", 0.2469, 0.475, 0.0003], ["Ca", "2i", 0.2984, 0.1432, 0.5258], ["H", "2i", 0.0312, 0.7859, 0.5557], ["H", "2i", 0.0949, 0.5864, 0.8413], ["H", "2i", 0.0645, 0.084, 0.7077], ["H", "2i", 0.0954, 0.0967, 0.9194], ["H", "2i", 0.1267, 0.1465, 0.1061], ["H", "2i", 0.1184, 0.4056, 0.3288], ["H", "2i", 0.1297, 0.8244, 0.8188], ["H", "2i", 0.1745, 0.4337, 0.6308], ["H", "2i", 0.2982, 0.0753, 0.7296], ["H", "2i", 0.3384, 0.1866, 0.9722], ["H", "2i", 0.2922, 0.583, 0.4956], ["H", "2i", 0.3235, 0.8033, 0.0918], ["H", "2i", 0.3302, 0.7999, 0.9636], ["H", "2i", 0.424, 0.5352, 0.6453], ["H", "2i", 0.3915, 0.3586, 0.8013], ["H", "2i", 0.4913, 0.4453, 0.1812], ["B", "2i", 0.104, 0.6465, 0.2278], ["B", "2i", 0.2234, 0.7633, 0.4291], ["B", "2i", 0.2079, 0.1886, 0.2749], ["B", "2i", 0.3331, 0.9469, 0.2994], ["B", "2i", 0.4278, 0.8238, 0.7702], ["O", "2i", 0.0027, 0.4858, 0.8627], ["O", "2i", 0.0612, 0.1114, 0.1702], ["O", "2i", 0.0753, 0.8404, 0.4959], ["O", "2i", 0.0948, 0.6233, 0.331], ["O", "2i", 0.1381, 0.3125, 0.3533], ["O", "2i", 0.1877, 0.188, 0.9816], ["O", "2i", 0.2126, 0.7963, 0.2086], ["O", "2i", 0.2056, 0.0605, 0.3303], ["O", "2i", 0.2203, 0.1493, 0.7115], ["O", "2i", 0.2428, 0.7636, 0.8186], ["O", "2i", 0.3113, 0.4364, 0.5979], ["O", "2i", 0.3464, 0.7013, 0.4944], ["O", "2i", 0.3829, 0.8968, 0.3945], ["O", "2i", 0.395, 0.774, 0.0239], ["O", "2i", 0.4307, 0.2665, 0.2437], ["O", "2i", 0.4644, 0.9703, 0.7422], ["O", "2i", 0.4834, 0.4633, 0.8549]], "relaxed_in": "vdW-DF3-opt2", "starting_structure": "a measured one from the Crystallography Open Database"}, "notes_on_the_results": {"notes": ["Elastic constants in GPa (atoms relaxed under strains of about 1%, x along a and y in the plane of a and b): C₁₁ = 86.1, C₁₂ = 21.0, C₁₃ = 23.7, C₂₂ = 94.2, C₂₃ = 28.4, C₃₃ = 70.4, C₄₄ = 20.3, C₅₅ = 15.7, C₆₆ = 15.1, C₁₄ = 0.7, C₁₅ = 0.1, C₁₆ = 4.4, C₂₄ = −7.2, C₂₅ = 0.9, C₂₆ = 6.7, C₃₄ = −2.0, C₃₅ = −0.5, C₃₆ = 2.8, C₄₅ = 4.2, C₄₆ = 0.7, C₅₆ = −0.6.", "A polycrystal, by Hill's mean: bulk modulus 43.0 GPa, shear modulus 20.5 GPa, Young's modulus 53.1 GPa, Poisson's ratio 0.29."]}, "run_times": {"this_calculation": ["The learned potential PET-OMat, finite-difference Hessian to precondition DFT's relaxation, 13 runs (80 atoms): 55 to 96 s each on 4 vCPUs, summing to 15 min.", "VASP, vdW-DF3-opt2 relaxation in a fixed cell for the elastic constants, 13 runs (80 atoms, 30 k-points): from 13 min (2 steps) to 55 min (6 steps) on 32 vCPUs, summing to 8.6 h.", "Together these used 277 vCPU-hours."]}}